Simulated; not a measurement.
{"formula": "Li3MoBr8", "space_group": "P2", "property": "band gap", "method": {"name": "HSE06, without phonons or spin–orbit coupling", "program": "dft", "known_error": "In our tests HSE06 and r²SCAN disagreed on which magnets are half-metals, as on Co₂MnSi and Co₂FeSi, and we have no test of one spin's gap against measurement."}, "notes": ["HSE06 exaggerates a metal's splitting of the spins, and can make a half-metal of one that really has no such gap, or no moments.", "The calculation keeps the crystal's symmetry, so it could miss a gap that needs orbitals or charges to order, or atoms to pair.", "Spin–orbit coupling, which is left out, can open a gap in a partly filled 4d or 5d shell.", "An atomic sphere holds only a third to three quarters of a 4d or 5d ion's spin.", "The remaining notes are on the crystal's structure and ground state.", "r²SCAN+U+rVV10 can choose the wrong magnetic order, or give one to a crystal that really has none.", "With a U, an order of the d orbitals can distort a crystal far more than it really does."], "caution": "The crystal's structure or ground state is in some doubt; see the notes after the results.", "values": {"band_gap_eV": 0.0, "gap_of_one_spin_eV": 1.85, "sizes_of_the_largest_moments_within_atomic_spheres_μB": {"Mo": 1.3, "Br": 0.33}}, "structure": {"cell": {"a": 6.568, "b": 7.732, "c": 12.209, "beta": 97.8}, "sites": [["Li", "1a", 0, 0, 0], ["Li", "1d", 0.5, 0.0638, 0.5], ["Li", "2e", 0.2348, 0.4988, 0.7555], ["Li", "2e", 0.2715, 0.2588, 0.2482], ["Mo", "2e", 0.2722, 0.7612, 0.2515], ["Br", "2e", 0.0872, 0.7596, 0.8652], ["Br", "2e", 0.0928, 0.2648, 0.8911], ["Br", "2e", 0.1361, 0.5254, 0.3688], ["Br", "2e", 0.1459, 0.0008, 0.374], ["Br", "2e", 0.3572, 0.2585, 0.6408], ["Br", "2e", 0.3801, 0.9888, 0.1226], ["Br", "2e", 0.3878, 0.7624, 0.6307], ["Br", "2e", 0.3986, 0.5248, 0.1283]], "relaxed_in": "r²SCAN+U+rVV10 (U = 2.7 eV on Mo)", "starting_structure": "a calculated one from the Alexandria database"}, "ground_state": {"method": "r²SCAN+U+rVV10", "program": "dft", "energy_above_hull_meV_per_atom": 104, "band_gap_eV": 0.0, "magnetic_order": "ferromagnetic", "kind_of_order_is_decided_in_this_method": false}, "notes_on_the_results": {"notes": ["It is a half-metal in HSE06: the minority spin has a gap of 1.85 eV, with the Fermi level about 0.3 eV above the gap's lower edge.", "In r²SCAN+U+rVV10 it isn't a half-metal.", "The remaining notes are on the crystal's structure and ground state.", "The crystal's relaxation began in space group C222 with 12 atoms in the primitive cell, and didn't keep that symmetry.", "The magnetic order is undecided, since the lowest states are too close to rank with confidence.", "The crystal comes out as a metal with its U, which suits insulators: a U favours moments, and an order of charges or orbitals that would open a gap can be missed."]}, "run_times": {"this_property": ["HSE06 single point with band energies, 2 runs (24 atoms, 24 k-points, bands at 8 k-points, spin-polarised): 19 to 21 min each on 32 vCPUs (Intel Xeon).", "PBEsol+U single point, 4 runs (24 atoms, 4 k-points, spin-polarised): 17 to 32 s each on 4 vCPUs (Intel Xeon), summing to 96 s.", "PBEsol+U search for the lowest filling of the orbitals (24 atoms, 4 k-points, spin-polarised, light settings): 2.2 min on 4 vCPUs (Intel Xeon).", "Together these used 22 vCPU-hours."]}}